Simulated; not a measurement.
{"formula": "TiTe2", "space_group": "P-3m1", "property": "relaxed structure and ground state", "method": {"name": "r²SCAN-L", "program": "VASP 6.6.1", "in_general": "The crystal is relaxed with density functional theory in VASP, a plane-wave PAW code, using r²SCAN-L, a meta-GGA functional that takes the density's Laplacian in place of the orbitals' kinetic energy, with spin. DFT starts from a learned potential's guess (PET-MAD or PET-OMat) where that lies near the starting structure, and from the starting structure too where the guess goes far. A few collinear magnetic orders are tried wherever a moment survives, and the relaxation keeps the starting symmetry unless such an order lowers it. All this is at 0 K, for perfectly ordered crystals, without zero-point energy, spin–orbit coupling, a Hubbard U or long-range dispersion forces. VASP gives the energies, forces and stresses, and our own optimiser moves the atoms and the cell, with the stress corrected for the finite cutoff. With moments it converges badly in VASP at these settings. In our tests on 16 small magnets a tenth of its runs failed, and only four crystals had a result after four or more hours on 16 CPUs. Four elements that it doesn't take here converged in it to energies that seem too low by over 0.1 eV per atom, and a compound could do the same.", "caveats": ["In our tests this functional took one or more elements, which it isn't run on, to energies that seem too low by over 0.1 eV per atom. A compound could do the same."]}, "structure": {"cell": {"a": 3.807, "c": 6.92}, "sites": [["Ti", "1a", 0, 0, 0], ["Te", "2d", "1/3", "2/3", 0.2452]], "relaxed_in": "r²SCAN-L", "starting_structure": "a measured one from the Crystallography Open Database", "before_relaxation": {"space_group": "P-3m1", "cell": {"a": 3.777, "c": 6.498}, "sites": [["Ti", "1a", 0, 0, 0], ["Te", "2d", "1/3", "2/3", 0.2628]]}}, "values": {"volume_Å3_per_atom": 28.95, "density_g_per_cm3": 5.79, "formation_energy_eV_per_atom": -0.795, "band_gap_eV": 0.0, "magnetic_order": "none"}, "measured": ["Measured at an unlisted temperature: a = 3.777 Å and c = 6.498 Å (Arnaud and Chevreton, Journal of Solid State Chemistry, 1981; COD 1008063). The relaxed volume is 8.2% larger. In the measured cell, the relaxed fractional coordinates put every atom within 0.12 Å of its measured place."], "notes_on_the_results": {"notes": ["Relaxed TiTe₂: space group P-3m1, 3 atoms in the primitive cell, 28.95 Å³ per atom, 5.79 g/cm³", "Neighbours: Ti has 6 Te at 2.78 Å [TiTe₆ octahedron, angles 87 to 93°]. Te has 3 Ti at 2.78 Å. The shortest Ti–Ti distance is 3.81 Å.", "The strongest bonds, judged by their lengths, form layers, and the shortest contact between those is Te–Te at 4.16 Å.", "Formation energy: −0.795 eV per atom, from hcp Ti (space group P6_3/mmc) and trigonal Te (space group P3_121).", "Magnetism: no moments. No lower state came from starting with parallel spins.", "Band gap (r²SCAN-L): none, so it is a metal. The density of states at the Fermi level, averaged over about 0.1 eV, is 0.43 per eV per atom."]}, "run_times": {"this_calculation": ["VASP, r²SCAN-L single point, 3 runs (3 atoms, light settings): from 80 s (375 k-points) to 2.6 min (375 k-points, spin-polarised) on 4 vCPUs, summing to 5.5 min.", "The learned potential PET-OMat, finite-difference Hessian to precondition DFT's relaxation, 2 runs (3 atoms): 10 to 12 s each on 4 vCPUs (AMD EPYC).", "VASP, r²SCAN-L relaxation (3 atoms, 288 k-points, 4 steps): 17 min on 4 vCPUs (AMD EPYC).", "VASP, r²SCAN-L relaxation (3 atoms, 1,536 k-points, 3 steps): 14 min on 16 vCPUs (AMD EPYC).", "VASP, r²SCAN-L single point with band energies (3 atoms, 576 k-points, bands at 161 k-points): 3.9 min on 4 vCPUs (AMD EPYC).", "Together these used 5.7 vCPU-hours."]}}